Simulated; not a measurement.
{"formula": "C17H15FO3S", "space_group": "P-1", "property": "effective masses", "method": {"name": "r²SCAN+rVV10 without spin–orbit coupling or phonons, as the bare bands' conductivity masses, averaged over each edge's carriers at 300 K", "program": "The DFT code and BoltzTraP2 26.3.1"}, "notes": ["A carrier's mass is the harmonic mean over directions.", "The distance to the next band is the least at one k-point, among the states within 0.1 eV of the edge.", "A density-of-states mass gives the effective density of states at 300 K, and can lie under the conductivity mass where a band isn't parabolic.", "Values are capped at 50 mₑ. A heavier mass is only rough, and the interpolation's noise can make it far too light.", "Coordinates of k are in the reciprocal axes of the conventional cell.", "The remaining notes are on the crystal's structure and ground state.", "In a crystal of molecules, the gap in r²SCAN+rVV10 was typically 35 to 45% narrower than by G₀W₀ in our tests."], "values": {"electron_mass_mₑ": 17, "electron_masses_by_direction_mₑ": {"at 6° from b": 7.7, "at 18° from the normal to the ab plane": 29, "at 18° from the normal to the bc plane": "over 50"}, "electron_density_of_states_mass_mₑ": 10, "effective_density_of_conduction_states_at_300_K_per_cm3": 8.4e+20, "conduction_bottom_at": "zone-boundary point k = (0.5, 0.5, 0)", "distance_to_the_next_conduction_band_eV": 0.0, "hole_mass_mₑ": 9.8, "hole_masses_by_direction_mₑ": {"at 6° from a": 4.2, "at 13° from c": 15, "normal to the ac plane": "over 50"}, "hole_density_of_states_mass_mₑ": 7.2, "effective_density_of_valence_states_at_300_K_per_cm3": 4.9e+20, "valence_top_at": "zone-boundary point k = (0.5, 0.5, 0.5)", "distance_to_the_next_valence_band_eV": 0.17}, "structure": {"cell": {"a": 7.746, "b": 9.621, "c": 11.281, "alpha": 65.96, "beta": 82.46, "gamma": 67.6}, "sites": [["C", "2i", 0.0689, 0.055, 0.2253], ["C", "2i", 0.0996, 0.1856, 0.3811], ["C", "2i", 0.126, 0.4883, 0.2341], ["C", "2i", 0.1314, 0.0629, 0.3392], ["C", "2i", 0.1766, 0.511, 0.1064], ["C", "2i", 0.1965, 0.5452, 0.3052], ["C", "2i", 0.2015, 0.114, 0.5027], ["C", "2i", 0.2306, 0.17, 0.5917], ["C", "2i", 0.2184, 0.1107, 0.9025], ["C", "2i", 0.2874, 0.9482, 0.5256], ["C", "2i", 0.2975, 0.5934, 0.0477], ["C", "2i", 0.3217, 0.6242, 0.2482], ["C", "2i", 0.3445, 0.0582, 0.7013], ["C", "2i", 0.3696, 0.6459, 0.1208], ["C", "2i", 0.3701, 0.1156, 0.801], ["C", "2i", 0.3989, 0.8339, 0.6336], ["C", "2i", 0.4263, 0.8924, 0.7212], ["H", "2i", 0.003, 0.1766, 0.152], ["H", "2i", 0.032, 1.0065, 0.746], ["H", "2i", 0.0796, 0.1826, 0.8563], ["H", "2i", 0.1214, 0.4665, 0.0517], ["H", "2i", 0.1539, 0.5303, 0.4035], ["H", "2i", 0.1874, 0.9835, 0.1848], ["H", "2i", 0.1666, 0.2975, 0.5776], ["H", "2i", 0.2242, -0.0142, 0.9585], ["H", "2i", 0.2352, 0.1611, 0.9693], ["H", "2i", 0.3346, 0.6164, 0.9475], ["H", "2i", 0.3802, 0.6682, 0.3016], ["H", "2i", 0.3662, 0.2409, 0.7525], ["H", "2i", 0.4615, 0.7062, 0.6488], ["H", "2i", 0.5068, 0.0401, 0.8502], ["H", "2i", 0.5137, 0.8076, 0.8076], ["O", "2i", 0.1299, 0.5519, 0.5958], ["O", "2i", 0.1455, 0.5889, 0.7999], ["O", "2i", 0.2443, 0.9182, 0.4263], ["S", "2i", 0.0361, 0.6098, 0.6954], ["F", "2i", 0.4905, 0.7221, 0.0644]], "relaxed_in": "r²SCAN+rVV10", "starting_structure": "a measured one from the Crystallography Open Database"}, "ground_state": {"method": "r²SCAN+rVV10", "program": "dft", "energy_above_hull_meV_per_atom": 217, "magnetic_order": "none"}, "notes_on_the_results": {"notes": ["Electrons, whose edge lies at the zone-boundary point k = (0.5, 0.5, 0): 7.67 mₑ at 6° from b, 29.4 at 18° from the normal to the ab plane and 110 at 18° from the normal to the bc plane, with a harmonic mean of 17.3. Their density-of-states mass, with all bands and valleys, is 10.4 mₑ. At the edge's own wavevector, the next band lies 0.07 eV higher. Among the states within 0.1 eV of the edge, that vertical distance falls to zero.", "Holes, whose edge lies at the zone-boundary point k = (0.5, 0.5, 0.5): 4.23 mₑ at 6° from a, 15.1 at 13° from c and 230 normal to the ac plane, with a harmonic mean of 9.78. Their density-of-states mass, with all bands and valleys, is 7.25 mₑ. At the edge's own wavevector, the next band lies 0.26 eV lower. Among the states within 0.1 eV of the edge, that vertical distance falls to about 0.17 eV.", "The remaining notes are on the crystal's structure and ground state.", "Its volume ends 6% smaller than in the measured structure from which it began. The calculation leaves out thermal and zero-point expansion."], "on_the_method": {"known_error": "We have no test on crystals of molecules or on bands as narrow as its electrons' and holes', whose masses depend strongly on the functional, and whose real carriers often hop as small polarons."}}, "run_times": {"this_property": ["r²SCAN+rVV10 single point with band energies, 4 runs (74 atoms, 18 k-points): from 38 s (bands at 50 k-points) to 1.9 min (bands at 320 k-points) on 16 vCPUs (Intel Xeon), summing to 5.8 min.", "BoltzTraP2, band interpolation and Boltzmann transport (74 atoms, 7 bands, 314 irreducible k-points): 4 s on 4 vCPUs (AMD EPYC).", "Together these used 93 vCPU-minutes."]}}